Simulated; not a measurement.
{"formula": "AgCuF4", "space_group": "P2_1/c", "property": "electronic permittivity and Born charges", "method": {"name": "HSE06 perturbation theory, with the ions held, on the structure from r²SCAN, in its magnetic order and averaged over that order's domains", "program": "dft", "known_error": "In our tests of HSE06 on 15 magnetic insulators, beside four in which it gave no value or didn't finish, the electronic permittivity was typically 6% from the measured one, and no crystal's mean error was much over 10%, except in two compounds of Eu, whose values were 20 and 51% too high, but no tested crystal had a moment on a 4d or 5d metal."}, "notes": ["The indices and the reflectance, at normal incidence, hold well below the gap and above the vibrations, and the polarisability is by Clausius and Mossotti's relation. A single permittivity is a mean over directions, and the single index and the reflectance follow from the mean electronic permittivity. The principal indices are listed lowest first, and the birefringence is their spread.", "Tensors have x along a and y in the plane of a and b, and a Born tensor is that of the atom at its site's listed position, with a row for each direction of the field. An element's sites are numbered in the structure's order.", "The structure's stability wasn't tested in HSE06.", "The remaining notes are on the crystal's structure and ground state.", "r²SCAN can choose the wrong magnetic order, or give one to a crystal that really has none."], "caution": "Some of these results are doubtful; see the notes after them.", "structure": {"cell": {"a": 5.592, "b": 5.127, "c": 5.709, "beta": 107.51}, "sites": [["Ag", "2a", 0, 0, 0], ["Cu", "2d", 0.5, 0, 0.5], ["F", "4e", 0.1898, 0.1708, 0.4346], ["F", "4e", 0.3532, 0.6864, 0.7015]], "relaxed_in": "r²SCAN", "starting_structure": "a calculated one, made by putting other elements into a structure from the Materials Project or the Crystallography Open Database and relaxing it with the learned potential PET-OMat"}, "values": {"electronic_permittivity": 3.23, "refractive_index": 1.8, "principal_refractive_indices": [1.618, 1.854, 1.906], "birefringence": 0.288, "reflectance_below_the_gap": 0.081, "electronic_polarisability_Å3_per_formula_unit": 7.94, "electronic_permittivity_tensor": [[3.54, 0, 0.29], [0, 3.44, 0], [0.29, 0, 2.71]], "born_charges_e": [{"site": "Ag", "mean": 2.33, "tensor": [[2.37, 0.48, 0.24], [0.39, 2.6, -0.18], [0.42, -0.37, 2.03]]}, {"site": "Cu", "mean": 2.28, "tensor": [[2.49, 0.1, 0.44], [-0.3, 2.1, -0.18], [0.17, 0.26, 2.26]]}, {"site": "F1", "mean": -1.15, "tensor": [[-1.28, 0.71, 0.03], [0.69, -1.36, -0.14], [-0.02, -0.17, -0.82]]}, {"site": "F2", "mean": -1.16, "tensor": [[-1.15, -0.26, -0.37], [-0.32, -0.99, 0.16], [-0.28, 0.21, -1.32]]}]}, "ground_state": {"method": "r²SCAN", "program": "dft", "energy_above_hull_meV_per_atom": 12, "magnetic_order": "antiferromagnetic", "kind_of_order_is_decided_in_this_method": false}, "notes_on_the_results": {"notes": ["Where the gap without exact exchange is narrow or closed, as it is here, HSE06's electronic permittivity can be far off.", "The remaining notes are on the crystal's structure and ground state.", "The magnetic order is undecided, since a last start reached a state below the one that is given, and no other orders were tried there.", "Relaxed from the opposed order's symmetrised structure and larger moments, the crystal reaches a state with parallel spins that lies 33 meV per Ag or Cu atom below the state that is given.", "Without a U, the gap in r²SCAN of a compound with moments on an open d shell can be several times too narrow."]}, "run_times": {"this_property": ["HSE06 single point (24 atoms, 30 k-points, spin-polarised): 86 s on 16 vCPUs (AMD EPYC).", "HSE06 DFPT permittivity and Born charges with their ground state (24 atoms, 30 k-points, further k-points of its own for the field's response, spin-polarised): 9.3 min on 32 vCPUs (AMD EPYC).", "Together these used 5.3 vCPU-hours."]}}